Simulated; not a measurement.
{"formula": "Li4As2O7", "space_group": "P-1", "property": "spin–orbit splittings at the band edges", "method": {"name": "r²SCAN with spin–orbit coupling", "program": "dft", "known_error": "In our tests on 11 semiconductors with no atom heavier than tellurium, r²SCAN's split-off energies were typically 5% under the measured ones (in Carrier and Wei, arXiv:cond-mat/0403409), while its gaps are usually too narrow, and its spin splittings have had only one test against measurement (Sakano et al., arXiv:1205.3005)."}, "notes": ["The bands, and so the gap, were made self-consistent with spin–orbit coupling, with no atom moved.", "The crystal has an inversion, which with time reversal keeps every level twofold, so no band's spins are split.", "Coordinates of k are in the reciprocal axes of the conventional cell.", "The remaining notes are on the crystal's structure and ground state.", "The gap in r²SCAN is typically 20 to 30% too narrow, by our tests."], "structure": {"cell": {"a": 5.272, "b": 7.855, "c": 8.142, "alpha": 63.48, "beta": 89.63, "gamma": 89.53}, "sites": [["Li", "2i", 0.1827, 0.3669, 0.0193], ["Li", "2i", 0.1898, 0.5245, 0.5963], ["Li", "2i", 0.3113, 0.2375, 0.4552], ["Li", "2i", 0.3145, 0.8173, 0.7463], ["As", "2i", 0.1821, 0.945, 0.3235], ["As", "2i", 0.3193, 0.6512, 0.1756], ["O", "2i", 0.1303, 0.052, 0.6528], ["O", "2i", 0.1786, 0.4944, 0.3702], ["O", "2i", 0.1923, 0.6374, 0.9935], ["O", "2i", 0.2459, 0.8821, 0.1443], ["O", "2i", 0.3108, 0.1618, 0.2495], ["O", "2i", 0.3234, 0.7793, 0.5123], ["O", "2i", 0.3682, 0.3776, 0.814]], "relaxed_in": "r²SCAN", "starting_structure": "a calculated one from the Materials Cloud three-dimensional crystals database, as copied in the data set Massive Atomic Diversity"}, "values": {"r²SCAN_gap_without_the_coupling_eV": 4.73, "r²SCAN_gap_with_the_coupling_eV": 4.73, "valence_top_at": "zone-boundary point k = (0, 0.5, 0.5)", "conduction_bottom_at": "Γ", "valence_spin_splitting_meV": 0, "valence_spin_splitting_coefficient_α_eV_Å": 0, "conduction_spin_splitting_meV": 0, "conduction_spin_splitting_coefficient_α_eV_Å": 0}, "ground_state": {"method": "r²SCAN", "program": "dft", "energy_above_hull_meV_per_atom": 8, "magnetic_order": "none"}, "notes_on_the_results": {"notes": ["Without the coupling, neither edge is a threefold level that lies clear of the other bands, so no split-off energy is given."]}, "run_times": {"this_property": ["r²SCAN+SOC single point with band energies (26 atoms, 36 k-points, with a search for the band edges over many further k-points): 23 s on 16 vCPUs (AMD EPYC)."]}}